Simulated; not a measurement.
{"formula": "ScAl2", "space_group": "Fd-3m", "property": "orbital make-up of the electronic states", "method": {"name": "r²SCAN, with Löwdin's projections of the states", "program": "our DFT code", "known_error": "In our tests on 61 crystals, our DFT code and VASP agreed within 0.05 eV on a centre and 1 point on a share nine times in ten, but another choice of orbitals often changes a share by 10 to 60% of itself, and typically moves a centre by 0.1 eV, or by 0.3 for an early metal's d and 0.7 for a metal's p."}, "notes": ["Our DFT code projects the states on free atoms' orbitals, made orthogonal by Löwdin's method, and our own script averages over energy, so counts and shares are approximate.", "A shell's centre is the mean energy of the middle 80% of its filled states, over all its element's atoms, and its marks are the means around their 10% and 90% points. Its count includes its share of the bonds, so a formally empty shell has one too.", "Energies are from the Fermi level, and states are counted down to −17 eV. A shell may have gaps between its marks, so its centre is a mean and needn't be a level. Weight in a distant band can pull a mark far out, and the centre too.", "Densities of states are of both spins, and are converged to about 5%, except beside narrow peaks and in dips. Those at the Fermi level are averaged over about 0.1 eV, so beside a steep edge they take in its tail.", "The rest of the states lies in shells that aren't named, such as most elements' outer s, or in no orbital, as between the atoms. Most metals' empty p shells aren't projected on, so their neighbours' counts and shares take in part of that weight.", "The d shell of Sc is wide enough to take in part of the neighbours' states, so its weight in the filled states and at the Fermi level can be too high."], "caution": "The crystal's structure or ground state is in some doubt; see the notes after the results.", "values": {"filled_shells": {"Sc 3d": {"electrons_per_atom": 1.9, "centre_eV": -1.42, "lower_mark_eV": -4.5, "upper_mark_eV": -0.2}, "Al 3p": {"electrons_per_atom": 2.4, "centre_eV": -3.41, "lower_mark_eV": -7.6, "upper_mark_eV": -0.7}}, "states_at_the_fermi_level_per_eV_per_atom": 0.57, "mean_states_per_eV_per_atom_in_ranges_from_the_fermi_level": {"−1.5 to 0 eV": 0.53, "−0.3 to 0 eV": 0.69, "0 to 0.3 eV": 0.43, "0 to 1.5 eV": 0.54}, "shares_at_the_fermi_level_percent": {"Sc 3d": 61, "Al 3p": 27, "the rest": 13}, "states_at_the_fermi_level_per_eV_per_atom_of_its_element": {"Sc 3d": 1.03, "Al 3p": 0.23}}, "structure": {"origin_choice": 2, "cell": {"a": 7.556}, "sites": [["Sc", "8a", 0.125, 0.125, 0.125], ["Al", "16d", 0.5, 0.5, 0.5]], "relaxed_in": "r²SCAN", "starting_structure": "a calculated one from the Materials Project"}, "ground_state": {"method": "r²SCAN", "program": "our DFT code", "energy_above_hull_meV_per_atom": 0, "magnetic_order": "none"}, "notes_on_the_results": {"notes": ["Within 1.5 eV of the Fermi level the density of states, per eV and atom and averaged over about 0.1 eV, is highest (0.95) at +1.35 eV. Within 1.5 eV of the Fermi level it is lowest (0.28) at +0.50 eV.", "The remaining notes are on the crystal's structure and ground state.", "Learned potentials relaxed some other structures of this formula and put them higher, and DFT didn't calculate them, so one may still be lower."]}, "run_times": {"this_property": ["Our DFT code, r²SCAN single point with density of states (6 atoms, 8×8×8 k-mesh, 15×15×15 k-mesh for the density of states): 5 s on 4 vCPUs (AMD EPYC)."]}}